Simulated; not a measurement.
{"formula": "In7Cr9S24", "space_group": "Cm", "property": "surface energy and band edges", "of": {"face": "(1 3 -1)", "terminations": ["InCr5S12, with 3 In at 1.28 Å beneath it as cut", "In, with In2Cr4S12 at 1.29 Å beneath it as cut"]}, "method": {"name": "r²SCAN on a slab", "program": "dft"}, "notes": ["The cut breaks 5.6 Cr–S (2.41 to 2.50 Å) and 3.1 In–S (2.46 to 2.70 Å) bonds per nm², for the two new faces together.", "The slab's two sides differ, so its energy and stress are their means, and any pair of numbers is in the order of the terminations.", "The slab is bare and stoichiometric. A learned potential (PET-OMat) chose its cut and starting positions, from which r²SCAN relaxed it, with its middle held.", "The remaining notes are on the crystal's structure and ground state.", "r²SCAN can choose the wrong magnetic order, or give one to a crystal that really has none."], "caution": "Some of these results are doubtful; see the notes after them.", "structure": {"cell": {"a": 12.611, "b": 22.011, "c": 7.273, "beta": 124.75}, "sites": [["In", "2a", 0, 0, 0], ["In", "2a", 0.2465, 0, 0.7464], ["In", "2a", 0.612, 0, 0.8876], ["In", "4b", 0.245, 0.3329, 0.7427], ["In", "4b", 0.3607, 0.2421, 0.3553], ["Cr", "2a", 0.6253, 0, 0.367], ["Cr", "4b", 0.1271, 0.165, 0.3663], ["Cr", "4b", 0.1273, 0.1659, 0.8798], ["Cr", "4b", 0.3671, 0.0863, 0.3571], ["Cr", "4b", 0.37, 0.4176, 0.3733], ["S", "2a", 0.3671, 0, 0.575], ["S", "2a", 0.3882, 0, 0.1588], ["S", "2a", 0.859, 0, 0.5851], ["S", "2a", 0.8689, 0, 0.1507], ["S", "4b", 0.1029, 0.4236, 0.5941], ["S", "4b", 0.1059, 0.0913, 0.6051], ["S", "4b", 0.1147, 0.2376, 0.1123], ["S", "4b", 0.118, 0.2379, 0.6135], ["S", "4b", 0.1359, 0.0917, 0.1292], ["S", "4b", 0.1405, 0.42, 0.1624], ["S", "4b", 0.3555, 0.1577, 0.5896], ["S", "4b", 0.3559, 0.1591, 0.1071], ["S", "4b", 0.3868, 0.3391, 0.1577], ["S", "4b", 0.3892, 0.3373, 0.6151]], "relaxed_in": "r²SCAN", "starting_structure": "a calculated one from the Materials Project", "slab": {"atoms": 240, "thickness_A": 15.5, "surface_cell": {"a": 10.36, "b": 30.99, "gamma": 89.7}}}, "values": {"mean_surface_energy_J_per_m2": null, "ionisation_energy_eV": null, "electron_affinity_eV": null}, "ground_state": {"method": "r²SCAN", "program": "dft", "energy_above_hull_meV_per_atom": 6, "magnetic_order": "antiferromagnetic"}, "notes_on_the_results": {"notes": ["The slab, or the cell that it's set against, may not have kept the crystal's state of spins and orbitals, since the slab has under a quarter of that cell's gap. So its figures are unreliable, and none is given as a value.", "The remaining notes are on the crystal's structure and ground state.", "Without a U, the gap in r²SCAN of a compound with moments on an open d shell can be several times too narrow."], "on_the_method": {"known_error": "None applies, since it gives no value."}}, "run_times": {"this_property": ["The learned potential PET-OMat, first guess at the structure, which DFT may not use (80 atoms): 17 s on 4 vCPUs (AMD EPYC).", "The learned potential PET-OMat, screening and relaxations of candidate slabs, 5 runs: from 12 s (at most 96 atoms) to 11 min (at most 200 atoms, 9 faces) on 16 vCPUs, summing to 21 min.", "r²SCAN single point, 7 runs (spin-polarised): from 60 s (80 atoms, 6 k-points, cell with vacuum) to 27 min (240 atoms, 3 k-points, cell with vacuum) on 16 vCPUs, summing to 42 min.", "r²SCAN single point, 8 runs (spin-polarised): from 12 min (160 atoms, 12 k-points, cell with vacuum) to 42 min (240 atoms, 12 k-points, cell with vacuum) on 32 vCPUs, summing to 3.2 h.", "r²SCAN relaxation in a fixed cell, 6 runs (spin-polarised, cell with vacuum): from 7.9 min (160 atoms, 3 k-points, 7 steps) to 26 min (240 atoms, 8 k-points, 6 steps) on 32 vCPUs, summing to 92 min.", "r²SCAN relaxation in a fixed cell, 2 runs (spin-polarised, cell with vacuum): 3.8 min (80 atoms, 12 k-points, 7 steps) and 6.9 min (160 atoms, 3 k-points, 6 steps) on 16 vCPUs (AMD EPYC).", "r²SCAN single point, out of memory, 2 runs (240 atoms, spin-polarised, cell with vacuum): 42 s (24 k-points) and 44 s (12 k-points) on 16 vCPUs (Intel Xeon).", "r²SCAN single point with band energies, 3 runs (spin-polarised): from 52 s (80 atoms, 12 k-points, bands at 1 k-point) to 41 min (160 atoms, 12 k-points, bands at 17 k-points, cell with vacuum) on 16 vCPUs, summing to 43 min.", "HSE06 single point with band energies (80 atoms, 4 k-points, bands at 1 k-point, spin-polarised): 3.9 min on 32 vCPUs (AMD EPYC).", "HSE06 single point (80 atoms, 6 k-points, spin-polarised, cell with vacuum): 11 min on 16 vCPUs (AMD EPYC).", "Together these used 187 vCPU-hours.", "These runs were for 4 cuts of its faces together."]}}